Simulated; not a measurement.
{"formula": "C6H4N4O3Zn", "space_group": "P2_1/c", "property": "orbital make-up of the electronic states", "method": {"name": "r²SCAN+rVV10, with Löwdin's projections of the states", "program": "our DFT code", "known_error": "In our tests on 61 crystals, our DFT code and VASP agreed within 0.05 eV on a centre and 1 point on a share nine times in ten, but another choice of orbitals often changes a share by 10 to 60% of itself, and typically moves a centre by 0.1 eV, or by 0.3 for an early metal's d and 0.7 for a metal's p."}, "notes": ["Our DFT code projects the states on free atoms' orbitals, made orthogonal by Löwdin's method, and our own script averages over energy, so counts and shares are approximate.", "A shell's centre is the mean energy of the middle 80% of its filled states, over all its element's atoms, and its marks are the means around their 10% and 90% points. Its count includes its share of the bonds, so a formally empty shell has one too.", "In our tests against measurement (in arXiv:1505.05245 and arXiv:2007.11150), r²SCAN put the d states of Zn and Cd 1.6 to 3.2 eV too high.", "Energies are from the valence-band top, and states are counted down to −12 eV, or −17 for Zn 3d. A shell may have gaps between its marks, so its centre is a mean and needn't be a level. Weight in a distant band can pull a mark far out, and the centre too.", "The shares of the highest filled and the lowest empty state are means over any states that are degenerate with them. Those within 0.3 eV can differ, since a flatter band nearby can outweigh that state.", "The rest of the states lies in shells that aren't named, such as most elements' outer s, or in no orbital, as between the atoms. Most metals' empty p shells aren't projected on, so their neighbours' counts and shares take in part of that weight.", "The remaining notes are on the crystal's structure and ground state.", "r²SCAN makes azides too stable beside N₂. So an azide can seem stable though the real one would release energy by giving off N₂.", "The gap in r²SCAN+rVV10 is typically 20 to 30% too narrow, by our tests."], "caution": "Some of these results are doubtful; see the notes after them.", "values": {"filled_shells": {"Zn 3d": {"electrons_per_atom": 9.9, "centre_eV": -4.41, "lower_mark_eV": -6.0, "upper_mark_eV": -3.0}, "C 2p": {"electrons_per_atom": 2.7, "centre_eV": -5.13, "lower_mark_eV": -10.0, "upper_mark_eV": -1.1}, "O 2p": {"electrons_per_atom": 4.8, "centre_eV": -3.03, "lower_mark_eV": -7.6, "upper_mark_eV": -0.4}, "N 2p": {"electrons_per_atom": 3.1, "centre_eV": -4.89, "lower_mark_eV": -8.2, "upper_mark_eV": -0.3}, "H 1s": {"electrons_per_atom": 0.7, "centre_eV": -6.04, "lower_mark_eV": -10.1, "upper_mark_eV": -3.6}}, "shares_within_0.3_eV_of_the_valence_band_top_percent": {"N 2p": 42, "O 2p": 36, "C 2p": 14, "Zn 3d": 6, "the rest": 2}, "shares_within_0.3_eV_of_the_conduction_band_bottom_percent": {"C 2p": 73, "O 2p": 13, "N 2p": 9, "the rest": 5}, "shares_of_the_highest_filled_state_percent": {"N 2p": 56, "O 2p": 24, "C 2p": 12, "Zn 3d": 7, "the rest": 2}, "shares_of_the_lowest_empty_state_percent": {"C 2p": 74, "O 2p": 14, "N 2p": 6, "the rest": 5}}, "structure": {"cell": {"a": 8.023, "b": 6.039, "c": 15.501, "beta": 99.05}, "sites": [["Zn", "4e", 0.0827, 0.0982, 0.2287], ["C", "4e", 0.1175, 0.6396, 0.9123], ["C", "4e", 0.1983, 0.7058, 0.5627], ["C", "4e", 0.2103, 0.6235, 0.0042], ["C", "4e", 0.3161, 0.0552, 0.5295], ["C", "4e", 0.397, 0.6174, 0.1684], ["C", "4e", 0.41, 0.0563, 0.6126], ["O", "4e", 0.0068, 0.7109, 0.3964], ["O", "4e", 0.1616, 0.5051, 0.8585], ["O", "4e", 0.2884, 0.5469, 0.699], ["N", "4e", 0.1285, 0.0899, 0.7757], ["N", "4e", 0.2472, 0.0575, 0.8327], ["N", "4e", 0.291, 0.7124, 0.6431], ["N", "4e", 0.3609, 0.022, 0.8852], ["H", "4e", 0.1207, 0.56, 0.5482], ["H", "4e", 0.3265, 0.1884, 0.484], ["H", "4e", 0.4689, 0.63, 0.2333], ["H", "4e", 0.4964, 0.1898, 0.634]], "relaxed_in": "r²SCAN+rVV10", "starting_structure": "a measured one from the Crystallography Open Database"}, "ground_state": {"method": "r²SCAN+rVV10", "program": "our DFT code", "energy_above_hull_meV_per_atom": 365, "magnetic_order": "none"}, "notes_on_the_results": {"notes": ["What a shell has below the lowest energy that is counted, as in the 2s bands of N, O and F, is left out, so its count can be short. That limit may run through a band here, so the marks and centres of C 2p and H 1s may depend on it."]}, "run_times": {"this_property": ["Our DFT code, r²SCAN+rVV10 single point with density of states (72 atoms, 48 k-points, 252-point k-mesh for the density of states): 2.9 min on 16 vCPUs (AMD EPYC)."]}}